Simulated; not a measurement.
{"formula": "Ca3CdON2", "space_group": "P4/mmm", "property": "orbital make-up of the electronic states", "method": {"name": "r²SCAN, with Löwdin's projections of the states", "program": "our DFT code", "known_error": "In our tests on 61 crystals, our DFT code and VASP agreed within 0.05 eV on a centre and 1 point on a share nine times in ten, but another choice of orbitals often changes a share by 10 to 60% of itself, and typically moves a centre by 0.1 eV, or by 0.3 for an early metal's d and 0.7 for a metal's p."}, "notes": ["Our DFT code projects the states on free atoms' orbitals, made orthogonal by Löwdin's method, and our own script averages over energy, so counts and shares are approximate.", "A shell's centre is the mean energy of the middle 80% of its filled states, over all its element's atoms, and its marks are the means around their 10% and 90% points. Its count includes its share of the bonds, so a formally empty shell has one too.", "What a shell has below the lowest energy that is counted, as in the 2s bands of N, O and F, is left out, so its count can be short.", "In our tests against measurement (in arXiv:1505.05245 and arXiv:2007.11150), r²SCAN put the d states of Zn and Cd 1.6 to 3.2 eV too high.", "Energies are from the valence-band top, and states are counted down to −12 eV, or −17 for Cd 4d. A shell may have gaps between its marks, so its centre is a mean and needn't be a level. Weight in a distant band can pull a mark far out, and the centre too.", "The shares of the highest filled and the lowest empty state are means over any states that are degenerate with them. Those within 0.3 eV can differ, since a flatter band nearby can outweigh that state.", "The empty d shell of Ca is projected on for the shares, and not for the counts.", "The d shell of Ca is wide enough to take in part of the neighbours' states, so its weight in the filled states can be too high."], "caution": "Some of these results are doubtful; see the notes after them.", "structure": {"cell": {"a": 3.526, "c": 9.059}, "sites": [["Ca", "1a", 0, 0, 0], ["Ca", "2h", 0.5, 0.5, 0.252], ["Cd", "1b", 0, 0, 0.5], ["O", "1c", 0.5, 0.5, 0], ["N", "2g", 0, 0, 0.2727]], "relaxed_in": "r²SCAN", "starting_structure": "a calculated one, made by putting other elements into a structure from the Materials Project or the Crystallography Open Database and relaxing it with the learned potential PET-OMat"}, "values": {"filled_shells": {"Cd 4d": {"electrons_per_atom": 9.9, "centre_eV": -9.11, "lower_mark_eV": -9.5, "upper_mark_eV": -8.7}, "O 2p": {"electrons_per_atom": 5.4, "centre_eV": -3.29, "lower_mark_eV": -3.9, "upper_mark_eV": -2.7}, "N 2p": {"electrons_per_atom": 4.7, "centre_eV": -1.72, "lower_mark_eV": -3.5, "upper_mark_eV": -0.7}}, "shares_within_0.3_eV_of_the_valence_band_top_percent": {"N 2p": 90, "Ca 3d": 5, "Cd 4d": 2, "the rest": 3}, "shares_within_0.3_eV_of_the_conduction_band_bottom_percent": {"Ca 3d": 38, "N 2p": 15, "the rest": 47}, "shares_of_the_highest_filled_state_percent": {"N 2p": 95, "Cd 4d": 2, "the rest": 3}, "shares_of_the_lowest_empty_state_percent": {"Ca 3d": 41, "N 2p": 13, "O 2p": 1, "the rest": 45}}, "ground_state": {"method": "r²SCAN", "program": "our DFT code", "energy_above_hull_meV_per_atom": 15, "magnetic_order": "none"}, "notes_on_the_results": {"notes": ["The rest of the states lies in shells that aren't named, such as most elements' outer s, or in no orbital, as between the atoms. At the conduction-band bottom it is so large that the named shells are a poor description. Most metals' empty p shells aren't projected on, so their neighbours' counts and shares take in part of that weight.", "The remaining notes are on the crystal's structure and ground state.", "In r²SCAN, a gap as narrow as this crystal's is often half the real one, or less."]}, "run_times": {"this_property": ["Our DFT code, r²SCAN single point with density of states, 2 runs (7 atoms, 256 k-points, 1,536-point k-mesh for the density of states): 37 to 38 s each on 4 vCPUs (Intel Xeon).", "Of these, the runs added for the analysis of the shells (methods run: r²SCAN) used 2.5 vCPU-minutes.", "Of these, the runs added for the analysis of the band edges (methods run: r²SCAN) used 2.5 vCPU-minutes.", "A calculation may also rest on runs that weren't added for it."]}}